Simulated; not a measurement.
{"formula": "Rb2AgBr3Cl", "space_group": "Amm2", "property": "refractive index and optical absorption", "method": {"name": "r²SCAN+rVV10 by independent particles, moved to HSE06's gap, without excitons, local fields, phonons or spin–orbit coupling", "program": "dft", "known_error": "We have no test on magnets, and in our tests on 54 other crystals with direct gaps over 1.2 eV, it missed the refractive index measured below the gap by 3% on average."}, "notes": ["The onsets share the error of HSE06's gap. We have no test on such magnets, and in our tests on 44 magnetic insulators of 3d metals HSE06 missed the measured gap by 0.7 eV on average.", "The remaining notes are on the crystal's structure and ground state.", "A non-collinear magnetic order, of which none was calculated, may be lower.", "r²SCAN+rVV10 can choose the wrong magnetic order, or give one to a crystal that really has none."], "caution": "Some of these results are doubtful; see the notes after them.", "structure": {"cell": {"a": 4.332, "b": 10.438, "c": 10.918}, "sites": [["Rb", "4d", 0, 0.239, 0], ["Ag", "2b", 0.5, 0, 0.252], ["Br", "2b", 0.5, 0, 0.4869], ["Br", "4e", 0.5, 0.2477, 0.2508], ["Cl", "2b", 0.5, 0, 0.0263]], "relaxed_in": "r²SCAN+rVV10", "starting_structure": "a calculated one from the Open Quantum Materials Database"}, "values": {"refractive_index_at_long_wavelengths": 2.17, "electronic_permittivity": 4.73, "refractive_index_at_589_nm": 1.73, "refractive_index_at_589_nm_by_polarisation": {"along a": 1.64, "along b": 1.87, "along c": 1.69}, "birefringence_at_long_wavelengths": 0.771, "birefringence_at_589_nm": 0.231, "abbe_number": null, "onset_of_direct_absorption_at_1_per_μm_eV": 1.38, "onset_above_band_gap_eV": 0.09, "onset_of_direct_absorption_at_10_per_μm_eV": 1.38, "direct_absorption_at_589_nm_per_μm": 0, "efficiency_of_an_ideal_solar_cell_0.5_μm_thick_by_direct_absorption_percent": 21.9}, "ground_state": {"method": "r²SCAN+rVV10", "program": "dft", "energy_above_hull_meV_per_atom": 49, "magnetic_order": "antiferromagnetic"}, "notes_on_the_results": {"notes": ["Every transition is moved up by 0.83 eV, which makes the least direct gap 1.38 eV, as in HSE06. The band gap in HSE06 is 1.29 eV, and without phonons nothing is absorbed between the two.", "The transition across r²SCAN+rVV10's least direct gap is forbidden or nearly so: its Kane energy 2|p|²/m is under 0.01 eV. The first transition at that point whose mean Kane energy is 1 eV or more lies 2.40 eV higher. But absorption is strong just above that gap, so the transition across the least direct gap doesn't describe the edge.", "Up to 8 eV, the mean ε₂, smoothed by 0.1 eV, has peaks of 3.2 at 2.7 eV, 3.3 at 3.9 eV, 1.3 at 6.7 eV and 2.4 at 7.6 eV.", "The mean index rises by 0.9750 from 656 to 486 nm, for an Abbe number of 0.8, which doesn't count, since the crystal absorbs at or near those wavelengths.", "Sunlight (AM1.5G) offers 36.0 mA/cm² above the band gap of 1.29 eV, of which a film 500 nm thick on a mirror, with no reflection at its front, absorbs 24.1 by direct transitions. With only the radiative loss of a perfect absorber with that gap, a film's efficiency would be 21.9%. That is as uncertain as the absorption near the edge.", "The shift exceeds the gap that it corrects, so the strength of the absorption near the edge is uncertain. Where that absorption is strong, the index is uncertain too, even at long wavelengths. In a magnet one shift for all transitions is crude, and those within an ion's own shell, which colour many such crystals, are missing.", "The remaining notes are on the crystal's structure and ground state.", "In r²SCAN+rVV10, a gap as narrow as this crystal's is often half the real one, or less."]}, "run_times": {"this_property": ["HSE06 single point with band energies (14 atoms, 16 k-points, bands at 3 k-points, spin-polarised): 86 s on 16 vCPUs (Intel Xeon).", "r²SCAN+rVV10 single point with independent-particle optics (14 atoms, 96 k-points, 48-point k-mesh for the optics, 149 bands, k·p interpolation between the k-points, spin-polarised): 1.7 min on 16 vCPUs (Intel Xeon).", "r²SCAN+rVV10 single point with independent-particle optics (14 atoms, 96 k-points, 1 k-point for the optics, 24 empty bands, spin-polarised): 67 s on 16 vCPUs (Intel Xeon).", "Together these used 68 vCPU-minutes."]}}